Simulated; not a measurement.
{"formula": "Ti3Zn2Ga2", "space_group": "Cmmm", "property": "orbital make-up of the electronic states", "method": {"name": "r²SCAN, with Löwdin's projections of the states", "program": "our DFT code", "known_error": "In our tests on 61 crystals, our DFT code and VASP agreed within 0.05 eV on a centre and 1 point on a share nine times in ten, but another choice of orbitals often changes a share by 10 to 60% of itself, and typically moves a centre by 0.1 eV, or by 0.3 for an early metal's d and 0.7 for a metal's p."}, "notes": ["Our DFT code projects the states on free atoms' orbitals, made orthogonal by Löwdin's method, and our own script averages over energy, so counts and shares are approximate.", "A shell's centre is the mean energy of the middle 80% of its filled states, over all its element's atoms, and its marks are the means around their 10% and 90% points. Its count includes its share of the bonds, so a formally empty shell has one too.", "In our tests against measurement (in arXiv:1505.05245 and arXiv:2007.11150), r²SCAN put the d states of Zn and Cd 1.6 to 3.2 eV too high.", "Energies are from the Fermi level, and states are counted down to −17 eV. A shell may have gaps between its marks, so its centre is a mean and needn't be a level. Weight in a distant band can pull a mark far out, and the centre too.", "Densities of states are of both spins, and are converged to about 5%, except beside narrow peaks and in dips. Those at the Fermi level are averaged over about 0.1 eV, so beside a steep edge they take in its tail.", "The rest of the states lies in shells that aren't named, such as most elements' outer s, or in no orbital, as between the atoms. Most metals' empty p shells aren't projected on, so their neighbours' counts and shares take in part of that weight.", "The remaining notes are on the crystal's structure and ground state.", "r²SCAN can give a metal moments that are too large, or that the real one lacks, and can choose the wrong order."], "values": {"filled_shells": {"Ti 3d": {"electrons_per_atom": 3.1, "centre_eV": -1.53, "lower_mark_eV": -4.6, "upper_mark_eV": -0.3}, "Zn 3d": {"electrons_per_atom": 9.9, "centre_eV": -7.5, "lower_mark_eV": -8.0, "upper_mark_eV": -6.9}, "Ga 4s": {"electrons_per_atom": 1.2, "centre_eV": -6.99, "lower_mark_eV": -9.5, "upper_mark_eV": -3.2}, "Ga 4p": {"electrons_per_atom": 2.6, "centre_eV": -3.22, "lower_mark_eV": -7.4, "upper_mark_eV": -1.1}}, "states_at_the_fermi_level_per_eV_per_atom": 0.51, "mean_states_per_eV_per_atom_in_ranges_from_the_fermi_level": {"−1.5 to 0 eV": 0.68, "−0.3 to 0 eV": 0.57, "0 to 0.3 eV": 0.61, "0 to 1.5 eV": 0.7}, "shares_at_the_fermi_level_percent": {"Ti 3d": 82, "Ga 4p": 6, "Zn 3d": 1, "the rest": 11}, "states_at_the_fermi_level_per_eV_per_atom_of_its_element": {"Ti 3d": 0.98, "Zn 3d": 0.017, "Ga 4s": 0.007, "Ga 4p": 0.11}}, "structure": {"cell": {"a": 4.093, "b": 18.339, "c": 2.839}, "sites": [["Ti", "2a", 0, 0, 0], ["Ti", "4i", 0, 0.1505, 0], ["Zn", "4j", 0, 0.2844, 0.5], ["Ga", "4j", 0, 0.4241, 0.5]], "relaxed_in": "r²SCAN", "starting_structure": "a calculated one from the Alexandria database"}, "ground_state": {"method": "r²SCAN", "program": "our DFT code", "energy_above_hull_meV_per_atom": 35, "magnetic_order": "antiferromagnetic"}, "notes_on_the_results": {"notes": ["Within 1.5 eV of the Fermi level the density of states, per eV and atom and averaged over about 0.1 eV, is highest (1.09) at the upper end of that range. Within 1.5 eV of the Fermi level it is lowest (0.48) at +0.45 eV."]}, "run_times": {"this_property": ["Our DFT code, r²SCAN single point with density of states, 2 runs (14 atoms, 1,449-point k-mesh for the density of states, spin-polarised): 2.6 min (798 k-points) and 3.7 min (240 k-points) on 16 vCPUs (AMD EPYC)."]}}